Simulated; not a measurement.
{"formula": "Ba3PdAu", "space_group": "Amm2", "property": "plasma frequency and Fermi velocity", "method": {"name": "r²SCAN", "program": "The DFT code and BoltzTraP2 26.3.1", "known_error": "In our tests on 28 metals, its plasma frequencies missed the measured ones by 13% in the median and were mostly too high, most of all in the magnets Fe and FeSn, at 1.7 and 2.6 times the measured."}, "notes": ["BoltzTraP2 interpolated the bands from 1595 irreducible k-points. The sums over the Fermi surface are at 300 K, without spin–orbit coupling. The plasma frequency is Drude's, unscreened. All electrons are taken to have one mean free path λ, which isn't calculated. Correlations that make electrons heavier are left out."], "structure": {"cell": {"a": 4.439, "b": 15.736, "c": 11.413}, "sites": [["Ba", "4d", 0, 0.1226, 0], ["Ba", "4d", 0, 0.1244, 0.3503], ["Ba", "4e", 0.5, 0.1457, 0.6804], ["Pd", "4e", 0.5, 0.2486, 0.4282], ["Au", "2a", 0, 0, 0.751], ["Au", "2b", 0.5, 0, 0.1784]], "relaxed_in": "r²SCAN", "starting_structure": "a calculated one from the Alexandria database"}, "values": {"plasma_frequency_eV": 1.68, "rms_fermi_velocity_1e5_m_per_s": 2.46, "resistivity_times_mean_free_path_1e-16_ohm_m2": 50.5, "lowest_plasma_frequency_eV": 1.35, "highest_plasma_frequency_eV": 2.11, "resistivity_times_mean_free_path_along_best_axis_1e-16_ohm_m2": 36.9, "resistivity_times_mean_free_path_along_worst_axis_1e-16_ohm_m2": 67.8}, "ground_state": {"method": "r²SCAN", "program": "dft", "energy_above_hull_meV_per_atom": 65, "magnetic_order": "none"}, "notes_on_the_results": {"notes": ["The plasma frequency is 2.11 eV along a, 1.46 along b and 1.35 along c, with a root mean square of 1.68. On their own k-mesh, these sums have 0.71 states per eV and atom at the Fermi level.", "The resistivity times λ is 36.9 × 10⁻¹⁶ Ω m² along a, 57.0 along b and 67.8 along c, with a harmonic mean of 50.5."]}, "run_times": {"this_property": ["r²SCAN single point with band energies, 10 runs (10 atoms, 120 k-points): from 20 s (bands at 42 k-points) to 2.1 min (bands at 797 k-points) on 16 vCPUs, summing to 10 min.", "BoltzTraP2, band interpolation and Boltzmann transport, 5 runs (10 atoms): from 2 s (6 bands, 42 irreducible k-points) to 14 s (7 bands, 1,595 irreducible k-points) on 4 vCPUs (AMD EPYC), summing to 24 s.", "Together these used 2.7 vCPU-hours."]}}